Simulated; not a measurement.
{"fragment": "N2O", "formula": "N2O", "covered_by": "PF3*, 3 in the cell, or 2.9 a nm²", "face": "Ir(111)", "about": "Part of a network of reactions for the thermal atomic layer deposition of Ir on itself. The slab was cut from the crystal at rev-vdW-DF2's lattice (a = 3.859 Å), and is 11.1 Å thick, with its lowest 67% of atoms held. In rev-vdW-DF2's tests of this slab with Cl, CO and an adatom, a finer k-mesh than the energies' moved an energy of adsorption by up to 0.02 eV (1.0%), a wider cell (where the site was the same) by 0.05 eV (2.3%), and more held layers by 0.06 eV (2.9%), where the percentages are of those energies' mean size.", "method": "Plane-wave PAW DFT in our DFT code. rev-vdW-DF2 made the structures and vibrations, from starts that learned potentials proposed, and r²SCAN+rVV10, optB88-vdW and RPBE are single points on those structures. optB88-vdW is close kin to rev-vdW-DF2, so their agreement shows little. RPBE has no dispersion, so it binds large fragments too weakly, to the slab and to each other. A star marks what is adsorbed. Energies are electronic, with no zero-point energy unless they say so. PET-MAD ran with D3 dispersion. The slab is Ir96, with its lowest 64 atoms held, in a cell of 1.03 nm² by 27.5 Å, with a dipole correction. Its k-mesh is 2×2 shifted for structures and 3×3 shifted for energies, which are extrapolated from a Gaussian smearing of 0.2 eV. Each energy had a search for lower electronic states. rev-vdW-DF2's also tested for a magnet, and the other methods have spin only where it found one. In a bond or a structure the slab's atoms are marked (s) and the layer's (l), and z is from the slab's highest atom under the layer alone. Atoms count as bonded within 1.22 times the sum of their covalent radii plus 0.1 Å, and hollows of different stacking aren't told apart. Wavenumbers are with the slab held still, so by the reduced mass the stretch of a bond to one of its atoms is too low, by up to about half where that atom is much the lighter. The layer is held still too, so the stretch of a heavy atom's bond to one of its light atoms can be several times too low. The layer's copies are spectators, and whatever the equation names is added to them. Every structure has that same count, which stay whole on the slab but are arranged anew, and its energy is taken against the layer alone, as its own search arranged it, which needn't be the lowest way. What is added can squeeze the spectators into the rest of a small cell, which can cost more than on a wide face at this coverage. Only a metal atom that is added, bare or in a complex, may bond to spectators, and not if one of its ligands is their like. Any other bond to one counts as another species, and so as another step. Whether such a layer would form, or last at a process's temperature, isn't tested here.", "the_layer_alone_in_rev-vdW-DF2": {"copies_by_their_bonds": {"P to 1 Ir": 3}}, "known_errors": ["Against 9 binding energies of H, O and small molecules on Ru, Rh and Ir, derived from measurements, the mean absolute error was 0.33 eV (29% of the mean size) in rev-vdW-DF2, 0.49 (43%) in r²SCAN+rVV10, 0.33 (29%) in optB88-vdW and 0.29 (25%) in RPBE. In rev-vdW-DF2, all of them were too strong. RPBE's error is mostly that of NH₃ and two alkanes, which it binds too weakly or not at all. In rev-vdW-DF2, 7 differences between them of over 0.2 eV (0.61 on average) were 25% off, and 100% had the right sign. So rev-vdW-DF2 missed our pass mark (0.2 eV and 25%, with differences under 50% off and 85% right in sign). Trends between faces are barely tested. No measured case had a halogen, a precursor or a large ligand, or was on Mo or a compound.", "That check is of clean faces. Among spectators only two values were checked, water's binding among O on Ru and CO's barrier to burning among O on Rh (with 0.44 of a layer, against the measured 0.5), and the mean absolute error was 0.18 eV (20% of the mean size) in rev-vdW-DF2, 0.33 (37%) in r²SCAN+rVV10, 0.18 (21%) in optB88-vdW and 0.27 (30%) in RPBE. These are too few for a pass.", "A lower arrangement may exist. A fragment that is no step's reactant has seldom had such a start.", "Of 161 random states and tops on covered faces, a search twice as long from another seed found one lower by over 0.1 eV for 29 (18%), by 1.12 eV at most, and only a higher one for 25. It found one for 1 of the 2 that had none.", "In 14 random cases with no spin in the narrower cells, VASP's r²SCAN+rVV10 gave the saddles' heights over their two ends within 0.008 eV of this program's on average (1.0% of their mean size), and 0.04 eV at worst."], "search": "The learned potential PET-MAD relaxed 56 starts, and then 32 changes to the lowest. The starts brought the free molecule down onto the layer or into a hole in it, or took its poses from the clean face, so a lower form may lie behind a barrier. Another learned potential relaxed the lowest again. DFT relaxed 6 of the proposed structures.", "reaction": "N2O(g) → N2O*", "its_energy_eV": {"covered": {"rev-vdW-DF2": -0.64, "r²SCAN+rVV10": -0.82, "optB88-vdW": -0.71, "RPBE": 0.27, "range": "1.09 eV, 179% of their mean size (0.18 eV without RPBE)", "signs": "differ, but only by RPBE's"}, "clean": {"rev-vdW-DF2": -0.56, "r²SCAN+rVV10": -0.74, "optB88-vdW": -0.59, "RPBE": 0.26}}, "rise_from_the_clean_face_eV": {"rev-vdW-DF2": -0.07, "r²SCAN+rVV10": -0.07, "optB88-vdW": -0.12, "RPBE": 0.01, "range": "0.13 eV, of values near zero (0.05 eV without RPBE)", "signs": "too near zero to tell"}, "entrance": "PET-MAD pressed the molecule through the layer onto the slab and lifted it off in several ways, and DFT relaxed only the highest point of the lowest one or two, with the height of its centre held and springs that keep its bonds from stretching far, which can raise it. A point whose layer then moved by over 0.8 Å is passed over, so the easiest way in may be lower. It lay 4.8 Å from the slab, and at -0.11 eV against the free molecule in rev-vdW-DF2. So no clear barrier over the gas was seen, but the potential may hide one further in.", "in_rev-vdW-DF2": {"bonded": "N to 1 Ir; O to 1 Ir", "bonded_on_the_clean_face": "N to 1 Ir; O to 1 Ir", "bonds_to_the_slab_Å": {"N1–Ir(s)": [1.99], "O3–Ir(s)": [2.06]}, "own_bonds_Å": {"N1–N2": 1.21, "N2–O3": 1.36}, "bader_charge_e": -0.67, "bader_charges_e": {"N1": -0.28, "N2": 0.16, "O3": -0.55}, "work_function_eV": {"the_layer_alone": 5.55, "with_it": 5.77}, "wavenumbers_cm-1": "102 128 180 341 396 418 597 734 1540", "to_the_nearest_spectators_Å": ["O3–P(l) 3.06", "N2–F(l) 3.58", "N2–F(l) 3.61"], "structure_Å": "N1 0.00 0.00 1.85; N2 0.52 0.90 2.46; O3 1.15 1.95 1.87; Ir(s) -0.14 -0.28 -0.12; Ir(s) 1.19 2.09 -0.18; P(l) 2.66 4.59 2.16; F(l) -2.13 3.27 2.89; F(l) 3.93 -0.22 2.91"}, "run_times": ["a search for a fragment's layers with the learned potential PET-MAD (128 atoms): 2,328 s on 16 vCPUs (AMD EPYC).", "anneals by molecular dynamics, and relaxations with a learned potential, and not DFT (108 atoms): 124 s on one shared H100.", "relaxations with a learned potential, and not DFT, 2 runs (108 to 111 atoms): 2 s each on one shared H100.", "rev-vdW-DF2 relaxation of a slab in our DFT code, 11 runs (108 to 111 atoms): 72 to 554 s each on 16 vCPUs (AMD EPYC, Intel Xeon).", "rev-vdW-DF2 single point on a slab in our DFT code, with a search for lower electronic states, 6 runs (108 to 111 atoms): 36 to 738 s each on 16 vCPUs (AMD EPYC, Intel Xeon).", "a search for a fragment's poses with the learned potential PET-MAD (99 atoms): 608 s on 16 vCPUs (AMD EPYC).", "a search for a fragment's poses among spectators with the learned potential PET-MAD (111 atoms): 887 s on 16 vCPUs (AMD EPYC).", "r²SCAN+rVV10 single point on a slab in our DFT code, with a search for lower electronic states, 4 runs (108 to 111 atoms): 253 to 640 s each on 16 vCPUs (AMD EPYC, Intel Xeon).", "optB88-vdW single point on a slab in our DFT code, with a search for lower electronic states, 4 runs (108 to 111 atoms): 64 to 170 s each on 16 vCPUs (AMD EPYC, Intel Xeon).", "RPBE single point on a slab in our DFT code, with a search for lower electronic states, 4 runs (108 to 111 atoms): 60 to 95 s each on 16 vCPUs (AMD EPYC, Intel Xeon).", "rev-vdW-DF2 force constants of an adsorbate by finite differences in our DFT code (111 atoms): 1,470 s on 16 vCPUs (Intel Xeon).", "rev-vdW-DF2 relaxation with a molecule's height held in our DFT code, with the learned potential PET-MAD choosing the steps, 2 runs (111 atoms): 125 to 130 s each on 16 vCPUs (AMD EPYC, Intel Xeon)."]}